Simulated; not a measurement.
{"formula": "BiTaF8", "space_group": "P2_1/m", "property": "phonon spectrum", "method": {"name": "harmonic phonons by finite displacements in r²SCAN+rVV10", "program": "The DFT code for the forces and phonopy 4.13 for the interpolation, with our own scripts for the force constants and sums", "known_error": "In our tests of r²SCAN on insulators without moments, the highest optical frequency at Γ, without any longitudinal shift, was typically 1.3% from the measured one (91 crystals) and the entropy at 298 K 1.2% (62), with nine in ten within about 6 and 4%, but one soft polar mode was 30% too low."}, "notes": ["The force constants are from frozen waves at 8 distinct wavevectors, on a superlattice that is at least 12 Å across.", "The LO–TO splitting is from Born charges and ε∞ found by perturbation theory with r²SCAN.", "The optical frequencies at Γ are without the shift of the longitudinal modes.", "The sums over the modes are given whether or not the crystal survives to each temperature, and leave out anharmonicity and thermal expansion.", "An instability between the calculated wavevectors could be missed, as could a weak one to a uniform strain.", "The Debye temperature is that of a Debye spectrum with the same mean frequency, and can lie far from the usual one, which rests on the sound waves.", "The dispersion's lines are in the reciprocal axes of the conventional cell, and run from Γ up to the wave that doubles the primitive cell. A point with * is interpolated, which is least sure for the lowest branches, and can make a real mode imaginary. At ζ = 0 the longitudinal modes have their shift for that direction.", "Wavevectors q are in the reciprocal axes of the conventional cell.", "The vibrations are calculated without spin–orbit coupling, which can shift them with such heavy atoms.", "The remaining notes are on the crystal's structure and ground state.", "Without spin–orbit coupling, the gap in r²SCAN+rVV10 of a compound of Pb, Bi or Po can be far wider than the real one, as it is in PbTe and Bi₂Te₃.", "With spin–orbit coupling a gap in r²SCAN+rVV10 is usually too narrow, so it needn't be nearer the real one than the gap without."], "caution": "Some of these results are doubtful; see the notes after them.", "structure": {"cell": {"a": 6.305, "b": 6.737, "c": 7.089, "beta": 104.58}, "sites": [["Bi", "2e", 0.0712, 0.25, 0.4247], ["Ta", "2e", 0.6896, 0.25, 0.8152], ["F", "2e", 0.4525, 0.25, 0.9244], ["F", "2e", 0.5016, 0.25, 0.5605], ["F", "2e", 0.8842, 0.25, 0.0727], ["F", "2e", 0.9575, 0.25, 0.7157], ["F", "4f", 0.196, 0.5338, 0.6097], ["F", "4f", 0.2777, 0.029, 0.2019]], "relaxed_in": "r²SCAN+rVV10", "starting_structure": "a guess, made by putting other elements into another crystal's structure, and relaxing or resizing it with learned potentials"}, "values": {"has_imaginary_modes": null, "highest_frequency_cm-1": 727, "optical_frequencies_at_gamma_cm-1": [47, 50, 58, 64, 66, 67, 73, 81, 83, 92, 98, 108, 109, 122, 127, 138, 138, 152, 154, 176, 179, 184, 185, 187, 189, 196, 220, 228, 232, 239, 244, 244, 249, 260, 272, 281, 294, 301, 310, 311, 317, 329, 383, 393, 417, 475, 481, 541, 544, 572, 576, 585, 608, 650, 658, 715, 716], "highest_longitudinal_frequency_at_gamma_cm-1": 727, "frequencies_at_zone_boundary_cm-1": {"q = (1/2, 0, 1/2)": [9, 23, 42, 43, 46, 49, 62, 66, 77, 81, 82, 85, 92, 101, 106, 108, 121, 132, 139, 149, 150, 157, 161, 174, 182, 187, 187, 192, 204, 219, 223, 225, 225, 257, 258, 259, 270, 273, 294, 295, 298, 309, 314, 316, 333, 386, 390, 419, 499, 520, 541, 543, 572, 574, 585, 618, 659, 660, 719, 721], "q = (0, 0, 1/2)": [18, 32, 34, 49, 55, 59, 63, 64, 67, 90, 92, 95, 96, 98, 99, 112, 121, 127, 135, 146, 148, 164, 172, 173, 179, 184, 189, 195, 212, 215, 235, 236, 237, 243, 245, 261, 266, 271, 291, 294, 297, 309, 312, 321, 330, 384, 393, 410, 480, 498, 547, 572, 575, 583, 611, 614, 658, 670, 715, 716], "q = (1/2, 0, 0)": [20, 29, 29, 54, 56, 60, 61, 70, 70, 73, 82, 92, 94, 98, 103, 111, 123, 130, 134, 138, 146, 153, 178, 179, 180, 185, 190, 195, 196, 213, 228, 234, 234, 244, 251, 267, 269, 269, 282, 294, 303, 309, 314, 333, 335, 384, 390, 409, 476, 487, 551, 573, 573, 582, 603, 609, 656, 669, 716, 724], "q = (0, 1/2, 0)": [31, 31, 43, 43, 60, 60, 69, 69, 75, 75, 80, 80, 85, 85, 119, 119, 122, 122, 138, 138, 150, 150, 179, 179, 184, 184, 197, 197, 220, 220, 230, 230, 250, 250, 258, 258, 275, 275, 287, 287, 310, 310, 316, 316, 381, 381, 397, 397, 477, 477, 541, 541, 581, 581, 632, 632, 654, 654, 715, 715], "q = (1/2, 1/2, 1/2)": [34, 34, 46, 46, 60, 60, 69, 69, 72, 72, 77, 77, 83, 83, 120, 120, 125, 125, 146, 146, 165, 165, 170, 170, 182, 182, 191, 191, 216, 216, 230, 230, 243, 243, 254, 254, 274, 274, 292, 292, 308, 308, 317, 317, 366, 366, 393, 393, 501, 501, 541, 541, 579, 579, 616, 616, 656, 656, 719, 719], "q = (1/2, 1/2, 0)": [36, 36, 50, 50, 62, 62, 71, 71, 74, 74, 78, 78, 90, 90, 112, 112, 132, 132, 138, 138, 145, 145, 174, 174, 184, 184, 196, 196, 215, 215, 236, 236, 243, 243, 267, 267, 272, 272, 278, 278, 317, 317, 318, 318, 365, 365, 392, 392, 480, 480, 549, 549, 579, 579, 626, 626, 659, 659, 719, 719], "q = (0, 1/2, 1/2)": [40, 40, 53, 53, 58, 58, 69, 69, 76, 76, 87, 87, 88, 88, 113, 113, 122, 122, 143, 143, 167, 167, 172, 172, 186, 186, 187, 187, 217, 217, 224, 224, 243, 243, 269, 269, 272, 272, 295, 295, 300, 300, 316, 316, 368, 368, 393, 393, 486, 486, 552, 552, 579, 579, 626, 626, 661, 661, 715, 715]}, "dispersion_cm-1": {"(ζ, 0, 0)": {"ζ = 0": [0, 0, 0, 47, 50, 58, 64, 66, 69, 73, 81, 83, 92, 101, 108, 109, 122, 131, 138, 138, 152, 160, 176, 179, 184, 185, 187, 189, 196, 220, 232, 239, 243, 244, 249, 260, 265, 272, 287, 294, 301, 310, 311, 329, 330, 383, 393, 420, 475, 487, 541, 571, 576, 585, 600, 611, 658, 667, 716, 723], "ζ = 1/4*": [18, 18, 36, 38, 53, 57, 63, 67, 68, 77, 81, 89, 96, 100, 104, 109, 123, 126, 138, 138, 153, 153, 178, 180, 181, 184, 189, 191, 197, 217, 230, 235, 239, 244, 251, 264, 267, 271, 285, 294, 301, 310, 312, 331, 332, 383, 392, 414, 476, 487, 547, 572, 575, 583, 602, 610, 657, 668, 716, 724], "ζ = 1/2": [20, 29, 29, 54, 56, 60, 61, 70, 70, 73, 82, 92, 94, 98, 103, 111, 123, 130, 134, 138, 146, 153, 178, 179, 180, 185, 190, 195, 196, 213, 228, 234, 234, 244, 251, 267, 269, 269, 282, 294, 303, 309, 314, 333, 335, 384, 390, 409, 476, 487, 551, 573, 573, 582, 603, 609, 656, 669, 716, 724]}, "(0, ζ, 0)": {"ζ = 0": [0, 0, 0, 47, 50, 58, 65, 67, 73, 81, 83, 88, 92, 98, 108, 109, 122, 127, 138, 138, 152, 154, 179, 184, 185, 187, 189, 196, 220, 228, 232, 239, 244, 244, 249, 258, 272, 277, 281, 294, 301, 310, 317, 323, 365, 383, 393, 417, 475, 481, 541, 544, 576, 585, 608, 646, 650, 658, 715, 716], "ζ = 1/4*": [17, 21, 35, 42, 57, 59, 61, 72, 73, 78, 80, 82, 91, 97, 108, 116, 123, 126, 132, 141, 148, 155, 178, 181, 183, 188, 192, 199, 217, 226, 230, 234, 248, 248, 251, 268, 269, 279, 280, 292, 303, 312, 316, 320, 372, 386, 389, 411, 476, 480, 541, 542, 577, 584, 617, 643, 651, 657, 715, 716], "ζ = 1/2": [31, 31, 43, 43, 60, 60, 69, 69, 75, 75, 80, 80, 85, 85, 119, 119, 122, 122, 138, 138, 150, 150, 179, 179, 184, 184, 197, 197, 220, 220, 230, 230, 250, 250, 258, 258, 275, 275, 287, 287, 310, 310, 316, 316, 381, 381, 397, 397, 477, 477, 541, 541, 581, 581, 632, 632, 654, 654, 715, 715]}, "(0, 0, ζ)": {"ζ = 0": [0, 0, 0, 47, 50, 58, 64, 66, 73, 73, 81, 83, 92, 99, 108, 109, 122, 128, 138, 138, 152, 168, 176, 179, 184, 185, 187, 196, 217, 220, 232, 238, 239, 244, 249, 254, 260, 272, 282, 294, 301, 310, 311, 329, 329, 383, 393, 417, 475, 501, 541, 571, 576, 585, 605, 618, 658, 670, 716, 717], "ζ = 1/4*": [17, 19, 35, 39, 51, 58, 60, 63, 75, 81, 86, 90, 94, 102, 104, 109, 120, 128, 137, 141, 150, 164, 176, 180, 180, 186, 189, 192, 216, 216, 234, 238, 240, 243, 246, 259, 262, 273, 287, 292, 300, 309, 312, 325, 329, 383, 393, 413, 478, 500, 544, 572, 575, 584, 607, 617, 658, 670, 715, 716], "ζ = 1/2": [18, 32, 34, 49, 55, 59, 63, 64, 67, 90, 92, 95, 96, 98, 99, 112, 121, 127, 135, 146, 148, 164, 172, 173, 179, 184, 189, 195, 212, 215, 235, 236, 237, 243, 245, 261, 266, 271, 291, 294, 297, 309, 312, 321, 330, 384, 393, 410, 480, 498, 547, 572, 575, 583, 611, 614, 658, 670, 715, 716]}}, "density_of_states": {"bin_width_cm-1": 40, "percent_of_modes": [4, 13, 9, 9, 11, 7, 9, 9, 2, 4, 1, 1, 3, 3, 4, 3, 3, 3, 1]}, "mean_frequency_cm-1": 268, "mean_frequency_by_element_cm-1": {"Bi": 105, "Ta": 179, "F": 299}, "debye_temperature_of_the_mean_frequency_K": 514, "widest_gap_cm-1": 55, "branch_groups": [{"branches": 48, "range_cm-1": [0, 420], "kinetic_energy_percent": {"F": 77, "Bi": 12, "Ta": 11}}, {"branches": 10, "range_cm-1": [475, 675], "kinetic_energy_percent": {"F": 91}}, {"branches": 2, "range_cm-1": [714, 727], "kinetic_energy_percent": {"F": 96}}], "zero_point_energy_meV_per_atom": 49.8, "vibrational_free_energy_meV_per_atom": {"50 K": 49, "100 K": 45, "200 K": 29, "298 K": 4, "600 K": -112, "1000 K": -322}, "vibrational_entropy_J_per_K_mol_atoms": {"50 K": 4.0, "100 K": 10.1, "200 K": 20.6, "298 K": 28.4, "600 K": 44.2, "1000 K": 56.5}, "isochoric_heat_capacity_J_per_K_mol_atoms": {"50 K": 6.1, "100 K": 11.9, "200 K": 18.1, "298 K": 21.0, "600 K": 23.7, "1000 K": 24.5}, "isochoric_specific_heat_at_298_K_J_per_g_K": 0.387, "mean_on_site_force_constant_N_per_m": {"Bi": 217, "Ta": 729, "F": 141}, "rms_displacement_along_one_axis_at_298_K_Å": null, "rms_displacement_along_one_axis_at_0_K_Å": null, "rms_displacement_by_axis_at_298_K_Å": null}, "ground_state": {"method": "r²SCAN+rVV10", "program": "dft", "energy_above_hull_meV_per_atom": 10, "magnetic_order": "none"}, "notes_on_the_results": {"notes": ["The mode of 9 cm⁻¹ at q = (1/2, 0, 1/2) is within the calculation's noise of zero, and so might be imaginary.", "The zone's boundary is listed only where a wave doubles the cell. The softest mode there has 69% of its kinetic energy on F and 22% on Ta. F moves furthest.", "A mode at Γ or on the zone's boundary is too soft, beside the calculation's noise, to be sure of its frequency or that it's real, so the displacements are unsettled and may be far off, and the sums at 50 to 200 K are less sure than the rest."]}, "run_times": {"this_property": ["r²SCAN+rVV10 single point (20 atoms, 48 k-points): 26 s on 4 vCPUs (Intel Xeon).", "r²SCAN+rVV10 single point, 150 runs: from 7 s (20 atoms, 48 k-points) to 31 s (40 atoms, 24 k-points) on 16 vCPUs, summing to 44 min.", "r²SCAN DFPT permittivity and Born charges with their ground state (20 atoms, 36 k-points, further k-points of its own for the field's response): 15 s on 16 vCPUs (AMD EPYC).", "phonopy, phonon spectrum and thermal properties from given force constants (20 atoms): 6 s on 4 vCPUs (AMD EPYC).", "phonopy, phonon density of states from given force constants (20 atoms): 3 s on 4 vCPUs (AMD EPYC).", "phonopy, phonon dispersion from given force constants (20 atoms): 2 s on 4 vCPUs (AMD EPYC).", "Together these used 12 vCPU-hours."]}}